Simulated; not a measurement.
{"formula": "CuGaI3Br", "space_group": "P1", "property": "phonon spectrum", "method": {"name": "harmonic phonons by finite displacements in r²SCAN+rVV10", "program": "The DFT code for the forces and phonopy 4.13 for the dynamical matrices, with our own scripts for the force constants, their interpolation and the sums", "known_error": "In our tests of r²SCAN on insulators without moments, the highest optical frequency at Γ, without any longitudinal shift, was typically 1.3% from the measured one (91 crystals) and the entropy at 298 K 1.2% (62), with nine in ten within about 6 and 4%, but one soft polar mode was 30% too low. Those tests had phonopy's usual interpolation, and not this one, which hasn't been tested against measurement. It's least sure for the softest sound waves, which it can make too stiff or too soft, and so for the displacements, above all in layers, chains or molecules."}, "notes": ["The force constants are from frozen waves at 8 distinct wavevectors, on a superlattice that is at least 11 Å across.", "The LO–TO splitting is from Born charges and ε∞ found by perturbation theory with r²SCAN.", "The optical frequencies at Γ are without the shift of the longitudinal modes.", "The sums over the modes are given whether or not the crystal survives to each temperature, and leave out anharmonicity and thermal expansion.", "An instability between the calculated wavevectors could be missed, as could a weak one to a uniform strain.", "The Debye temperature is that of a Debye spectrum with the same mean frequency, and can lie far from the usual one, which rests on the sound waves.", "Wavevectors q are in the reciprocal axes of the conventional cell.", "The values leave out spin–orbit coupling.", "The remaining notes are on the crystal's structure and ground state.", "r²SCAN binds monovalent Cu in halides too weakly against divalent Cu and the metal, by 0.3 to 0.5 eV for each Cu atom in our tests against measurement. So it makes the real CuCl, CuBr and CuI unstable, and halides with less Cu too stable.", "r²SCAN+rVV10 puts Cu's and Ag's filled d levels too high, so such a compound's gap is typically 1 to 2 eV too narrow, and can close.", "With spin–orbit coupling a gap in r²SCAN+rVV10 is usually too narrow, so it needn't be nearer the real one than the gap without."], "values": {"has_imaginary_modes": false, "highest_frequency_cm-1": 254, "optical_frequencies_at_gamma_cm-1": [42, 50, 64, 70, 70, 75, 90, 113, 141, 144, 147, 154, 214, 218, 239], "highest_longitudinal_frequency_at_gamma_cm-1": 254, "frequencies_at_zone_boundary_cm-1": {"q = (0, 1/2, 1/2)": [23, 32, 39, 48, 54, 55, 66, 68, 72, 82, 117, 137, 145, 148, 154, 215, 225, 247], "q = (1/2, 0, 1/2)": [26, 31, 41, 47, 53, 58, 61, 69, 73, 83, 117, 139, 144, 149, 153, 214, 223, 250], "q = (0, 1/2, 0)": [26, 36, 41, 45, 52, 56, 63, 68, 75, 81, 117, 139, 145, 148, 153, 216, 231, 242], "q = (1/2, 1/2, 1/2)": [31, 34, 39, 41, 43, 51, 58, 71, 74, 88, 125, 139, 142, 146, 155, 218, 226, 245], "q = (1/2, 1/2, 0)": [33, 36, 36, 39, 47, 52, 63, 68, 78, 85, 124, 140, 142, 146, 154, 219, 224, 247], "q = (1/2, 0, 0)": [33, 34, 41, 44, 50, 58, 59, 68, 75, 83, 116, 140, 142, 150, 154, 218, 227, 243], "q = (0, 0, 1/2)": [34, 41, 45, 48, 54, 58, 61, 64, 70, 75, 123, 139, 144, 148, 152, 223, 226, 248]}, "dispersion_cm-1": {"(ζ, 0, 0)": {"ζ = 0": [0, 0, 0, 42, 51, 64, 70, 70, 77, 90, 113, 141, 144, 150, 154, 217, 227, 242], "ζ = 1/8*": [11, 13, 18, 42, 50, 63, 66, 71, 77, 89, 114, 141, 144, 150, 154, 217, 227, 243], "ζ = 1/4*": [21, 24, 34, 42, 51, 59, 64, 69, 77, 86, 115, 140, 143, 150, 154, 218, 227, 243], "ζ = 3/8*": [28, 33, 40, 44, 51, 55, 61, 68, 76, 84, 116, 140, 143, 150, 154, 218, 227, 243], "ζ = 1/2": [33, 34, 41, 44, 50, 58, 59, 68, 75, 83, 116, 140, 142, 150, 154, 218, 227, 243]}, "(0, ζ, 0)": {"ζ = 0": [0, 0, 0, 43, 50, 64, 70, 71, 75, 90, 113, 141, 146, 148, 155, 215, 230, 240], "ζ = 1/8*": [10, 13, 18, 42, 51, 61, 69, 71, 75, 89, 114, 141, 146, 148, 155, 216, 230, 240], "ζ = 1/4*": [19, 25, 35, 42, 52, 56, 67, 71, 75, 85, 115, 140, 146, 148, 154, 216, 230, 241], "ζ = 3/8*": [24, 33, 40, 46, 51, 54, 64, 70, 75, 82, 116, 139, 146, 148, 153, 216, 231, 242], "ζ = 1/2": [26, 36, 41, 45, 52, 56, 63, 68, 75, 81, 117, 139, 145, 148, 153, 216, 231, 242]}, "(0, 0, ζ)": {"ζ = 0": [0, 0, 0, 42, 50, 65, 70, 71, 76, 90, 113, 143, 145, 147, 154, 218, 224, 247], "ζ = 1/8*": [13, 14, 18, 42, 50, 64, 69, 70, 75, 89, 115, 143, 145, 147, 154, 219, 224, 247], "ζ = 1/4*": [24, 26, 35, 43, 50, 61, 67, 68, 72, 85, 118, 141, 144, 147, 154, 220, 225, 248], "ζ = 3/8*": [32, 36, 44, 48, 50, 57, 63, 66, 70, 79, 121, 140, 144, 147, 153, 222, 225, 248], "ζ = 1/2": [34, 41, 45, 48, 54, 58, 61, 64, 70, 75, 123, 139, 144, 148, 152, 223, 226, 248]}}, "density_of_states": {"bin_width_cm-1": 20, "percent_of_modes": [1, 13, 20, 16, 5, 4, 6, 18, 0, 0, 5, 6, 6]}, "mean_frequency_cm-1": 107, "mean_frequency_by_element_cm-1": {"Cu": 105, "Ga": 174, "I": 86, "Br": 107}, "debye_temperature_of_the_mean_frequency_K": 206, "widest_gap_cm-1": 59, "branch_groups": [{"branches": 10, "range_cm-1": [0, 90], "kinetic_energy_percent": {"I": 61, "Br": 17, "Cu": 13}}, {"branches": 1, "range_cm-1": [113, 125], "kinetic_energy_percent": {"I": 71, "Br": 22}}, {"branches": 4, "range_cm-1": [137, 155], "kinetic_energy_percent": {"Cu": 41, "I": 40, "Br": 17}}, {"branches": 2, "range_cm-1": [214, 232], "kinetic_energy_percent": {"Ga": 70, "I": 28}}, {"branches": 1, "range_cm-1": [240, 254], "kinetic_energy_percent": {"Ga": 60, "Br": 36}}], "zero_point_energy_meV_per_atom": 19.9, "vibrational_free_energy_meV_per_atom": {"50 K": 18, "100 K": 9, "200 K": -23, "298 K": -66, "600 K": -244, "1000 K": -539}, "vibrational_entropy_J_per_K_mol_atoms": {"50 K": 10.8, "100 K": 22.5, "200 K": 37.7, "298 K": 47.2, "600 K": 64.3, "1000 K": 77.0}, "isochoric_heat_capacity_J_per_K_mol_atoms": {"50 K": 13.6, "100 K": 19.9, "200 K": 23.4, "298 K": 24.2, "600 K": 24.8, "1000 K": 24.9}, "isochoric_specific_heat_at_298_K_J_per_g_K": 0.244, "mean_on_site_force_constant_N_per_m": {"Cu": 50, "Ga": 151, "I": 78, "Br": 74}, "rms_displacement_along_one_axis_at_298_K_Å": {"Cu": 0.171, "Ga": 0.137, "I": 0.152, "Br": 0.158}, "rms_displacement_along_one_axis_at_0_K_Å": {"Cu": 0.059, "Ga": 0.048, "I": 0.048, "Br": 0.054}, "rms_displacement_by_axis_at_298_K_Å": {"Cu": {"a": 0.172, "b": 0.175, "c": 0.167}, "Ga": {"a": 0.14, "b": 0.143, "c": 0.132}, "I": {"a": 0.145, "b": 0.157, "c": 0.157}, "Br": {"a": 0.167, "b": 0.148, "c": 0.134}}}, "structure": {"cell": {"a": 5.954, "b": 6.022, "c": 6.995, "alpha": 115.35, "beta": 114.37, "gamma": 89.74}, "sites": [["Cu", "1a", 0, 0, 0], ["Ga", "1a", 0.2424, 0.7493, 0.5073], ["I", "1a", 0.3762, 0.3772, 0.2516], ["I", "1a", 0.6135, 0.129, 0.7582], ["I", "1a", 0.8628, 0.8644, 0.246], ["Br", "1a", 0.1309, 0.644, 0.7527]], "relaxed_in": "r²SCAN+rVV10", "starting_structure": "a calculated one from the Open Quantum Materials Database"}, "ground_state": {"method": "r²SCAN+rVV10", "program": "dft", "energy_above_hull_meV_per_atom": 4, "magnetic_order": "none"}, "notes_on_the_results": {"notes": ["For the interpolation, each force constant, apart from the dipoles' part, which is summed by Ewald's method, is shared among its pair's periodic images, with weights that fall as the seventh power of their distance, and the shares are then adjusted to meet Born and Huang's conditions of rotational invariance and zero stress. That leaves the modes at the superlattice's own wavevectors as they were calculated.", "The zone's boundary is listed only where a wave doubles the cell. The softest mode there has 57% of its kinetic energy on I, 17% on Br, 14% on Cu and 13% on Ga.", "The dispersion's lines are in the reciprocal axes of the conventional cell, and run from Γ up to the wave that doubles the primitive cell. A point with * is interpolated, which is least sure for the lowest branches, and can make a real mode imaginary, or an imaginary one real. At ζ = 0 the longitudinal modes have their shift for that direction."]}, "run_times": {"this_property": ["r²SCAN+rVV10 single point, 163 runs: from 5 s (6 atoms, 192 k-points) to 68 s (12 atoms, 96 k-points) on 16 vCPUs, summing to 34 min.", "r²SCAN DFPT permittivity and Born charges with their ground state (6 atoms, 96 k-points, further k-points of its own for the field's response): 17 s on 16 vCPUs (AMD EPYC).", "phonopy, phonon spectrum and thermal properties from given force constants (6 atoms): 2 s on 4 vCPUs (AMD EPYC).", "phonopy, phonon spectrum and thermal properties from given force constants (6 atoms): 6 s on 1 vCPU (Intel Xeon).", "phonopy, phonon density of states from given force constants (6 atoms): 2 s on 1 vCPU (Intel Xeon).", "phonopy, phonon dispersion from given force constants (6 atoms): 1 s on 1 vCPU (Intel Xeon).", "Together these used 9.1 vCPU-hours."]}}